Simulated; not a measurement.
{"formula": "Ni(H2PO2)2·6H2O", "space_group": "C2/c", "property": "Bader charges", "method": {"name": "r²SCAN+rVV10, with Bader's analysis of the density", "program": "our DFT code", "known_error": "In our tests on over 100 crystals, our DFT code's and VASP's mean charges of an element differed by 0.01 e in the median, and by about 0.3 e at most, in perchlorates, where our DFT code's match a calculation with all the electrons."}, "notes": ["Sites are numbered by element in the order of the structure's list, and are given only where an element's atoms differ by 0.05 e or more.", "A Bader charge is not an oxidation state: in a salt it's usually smaller, and in an alloy it also counts how the atoms share the space.", "Our own script averages the atoms' charges, and gives any maximum of the density on a bond between two like atoms of a non-metal or metalloid to those atoms.", "The remaining notes are on the crystal's structure and ground state.", "Without a U, the gap in r²SCAN+rVV10 of a compound with moments on an open d shell can be several times too narrow.", "r²SCAN+rVV10 can choose the wrong magnetic order, or give one to a crystal that really has none."], "caution": "The crystal's structure or ground state is in some doubt; see the notes after the results.", "values": {"mean_charges_e": {"Ni": 1.41, "H": 0.34, "P": 3.43, "O": -1.37}, "charges_of_unlike_sites_e": {"H1": 0.64, "H2": 0.64, "H3": 0.65, "H4": 0.64, "H5": -0.58, "H6": -0.56, "H7": 0.64, "H8": 0.64, "O1": -1.28, "O2": -1.28, "O3": -1.26, "O4": -1.52, "O5": -1.52, "O6": -1.27}, "mean_basin_volumes_Å3": {"Ni": 8.8, "H": 3.6, "P": 4.6, "O": 16.7}}, "structure": {"cell": {"a": 9.952, "b": 10.017, "c": 9.985, "beta": 94.14}, "sites": [["Ni", "4e", 0, 0.2225, 0.25], ["H", "8f", 0.0372, 0.176, 0.0023], ["H", "8f", 0.0525, 0.4851, 0.1926], ["H", "8f", 0.0592, 0.0329, 0.8113], ["H", "8f", 0.075, 0.2901, 0.5002], ["H", "8f", 0.128, 0.3913, 0.9324], ["H", "8f", 0.2178, 0.0453, 0.6056], ["H", "8f", 0.2546, 0.2825, 0.1831], ["H", "8f", 0.2585, 0.1723, 0.3013], ["P", "8f", 0.2237, 0.4765, -0.0021], ["O", "4e", 0, 0.0209, 0.25], ["O", "4e", 0, 0.4283, 0.25], ["O", "8f", 0.0412, 0.2092, 0.453], ["O", "8f", 0.1482, 0.4261, 0.5828], ["O", "8f", 0.1711, 0.1087, 0.9237], ["O", "8f", 0.2023, 0.2152, 0.2286]], "relaxed_in": "r²SCAN+rVV10", "starting_structure": "a measured one from the Crystallography Open Database"}, "ground_state": {"method": "r²SCAN+rVV10", "program": "our DFT code", "energy_above_hull_meV_per_atom": 49, "magnetic_order": "ferromagnetic", "kind_of_order_is_decided_in_this_method": false}, "notes_on_the_results": {"notes": ["The basins leave out 2% of the cell, where the density is under 0.001 electrons per bohr³.", "The remaining notes are on the crystal's structure and ground state.", "Its volume ends 7% smaller than in the measured structure from which it began. The calculation leaves out thermal and zero-point expansion.", "The magnetic order is undecided, since the lowest states are too close to rank with confidence.", "The gap depends on the order: in r²SCAN+rVV10 and on the same k-points, another state, with opposed spins and no net moment, has a gap that is 0.11 eV wider."]}, "run_times": {"this_property": ["Our DFT code, r²SCAN+rVV10 single point with Bader charges (58 atoms, 96 k-points, spin-polarised): 1.8 min on 16 vCPUs (Intel Xeon)."]}}